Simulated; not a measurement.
{"formula": "Fe3C", "space_group": "R-3c", "property": "magnetocrystalline anisotropy and orbital moments", "method": {"name": "r²SCAN with spin–orbit coupling, in the projected form, by second variation, summed by tetrahedra, without the spins' canting", "program": "dft", "known_error": "On 20 ferromagnetic metals in our tests, given their measured structures and orders, it had the measured easy direction for 16 and the anisotropy constant within a factor of two for 10, but another order can reverse its sign. r²SCAN has no unique form for spins that can tilt. On 60 random magnets with small cells, in the DFT code but with smearing, older PAW data and coarser k-meshes, the spin–orbit part in its multicollinear form, which we trust less, differed from the projected form's by a median of 21%, and had the other sign for 6."}, "notes": ["The anisotropy field is 2K/M, the magnetic hardness is √(K/μ₀M²), and the bound on the energy product is for a coercivity as large as that field.", "The anisotropy is for 0 K, and includes the dipolar energy. We haven't tested the orbital moments against measurements.", "The remaining notes are on the crystal's structure and ground state.", "r²SCAN puts the magnetic metals Cr, Fe and Co too low in energy beside many of their compounds, so one that has been made can seem unstable, most of all where that element is among its competing phases.", "r²SCAN can give a metal moments that are too large, or that the real one lacks, and can choose the wrong order."], "caution": "The crystal's structure or ground state is in some doubt; see the notes after the results.", "values": {"anisotropy_constant_MJ_per_m3": 0.99, "anisotropy_energy_meV_per_magnetic_atom": 0.083, "easy_axis": "c", "direction_is_clear_of_the_k_point_error": true, "anisotropy_field_T": 1.2, "magnetic_hardness_parameter": 0.56, "bound_on_the_energy_product_kJ_per_m3": 790, "spin_magnetisation_T": 1.99, "orbital_moments_μB": {"spins along c": {"Fe": 0.054, "C": -0.002}, "spins along a": {"Fe": 0.052, "C": -0.003}}}, "measured": ["Measured on Fe3C (cementite, Pnma): magnetic anisotropy constant 0.334 MJ/m³ (single crystal, 5 K, magnetocrystalline anisotropy energy, easy axis c, hard axis a).", "Measured on Fe3C (cementite, Pnma): saturation magnetisation 1.24 T.", "Measured on Fe3C (Pnma): saturation magnetisation 1.495 T.", "Measured on Fe3C (Pnma): saturation magnetisation 1.5 T."], "structure": {"cell": {"a": 4.642, "c": 13.08}, "sites": [["Fe", "18e", 0.3151, 0, 0.25], ["C", "6b", 0, 0, 0]], "relaxed_in": "r²SCAN", "starting_structure": "a calculated one from the Alexandria database"}, "ground_state": {"method": "r²SCAN", "program": "dft", "energy_above_hull_meV_per_atom": 157, "magnetic_order": "ferromagnetic"}, "notes_on_the_results": {"notes": ["Spin–orbit coupling is added to the collinear state by second variation. In r²SCAN the spin moments within atomic spheres are Fe 2.31, C −0.18 μB.", "The easy axis is c. Spins at right angles to it, along a, cost 0.083 meV per magnetic atom more, so K = 0.99 MJ/m³, to within about 0.03 from the k-points and how they are summed.", "In meV per magnetic atom, the energy along a less that along c is made of +0.089 from spin–orbit coupling in second variation with smearing, −0.006 from removing the smearing and +0.001 from the dipolar fields between the atoms (without a sample's shape). Half the change in each element's spin–orbit energy is Fe +0.087, C +0.000. That splits what two elements cause together equally between them, and would add up to the first part if second order were exact.", "Orbital moments are means over a site's atoms, projected on orthogonalised (Löwdin) atomic orbitals, in second variation, and positive where parallel to the atom's spin.", "The dipolar part is summed over the spin density of the run without spin–orbit coupling. It leaves out each atom's field on itself, taking an atom to be all the points that lie nearest to it. With touching spheres as the atoms, it would be +0.002 meV per magnetic atom, in place of +0.001.", "In its projected form, r²SCAN sees the spin density only along the direction that is being tested, so a tilt of the spins away from that direction has no exchange field. Symmetry lets the spins cant when they lie along some of these directions. The projected form leaves out the energy of that canting, which can exceed the whole anisotropy, and reverse its sign.", "The finest k-mesh has 3,584 points. The directions' energies are summed on it by tetrahedra, which have no smearing but converge more slowly with the k-mesh. The density, the spin and orbital moments and the elements' shares have a Gaussian smearing of 0.1 eV. The PAW data and the cutoff, of 561 eV, are the defaults of the DFT code.", "The remaining notes are on the crystal's structure and ground state.", "Another structure of this formula, one from the Materials Project in space group P6_322, lies 8 meV per atom below the crystal."]}, "run_times": {"this_property": ["r²SCAN single point (8 atoms, 448 k-points, spin-polarised): 17 s on 4 vCPUs (Intel Xeon).", "NumPy and SciPy, dipolar sum over the spin density: 4 s on 4 vCPUs (Intel Xeon).", "r²SCAN single point with force-theorem magnetic anisotropy, continued from the converged state (8 atoms, 448 k-points, 3,584-point k-mesh for the non-self-consistent bands, spin-polarised): 2.8 min on 4 vCPUs (Intel Xeon).", "Together these used 12 vCPU-minutes."]}}